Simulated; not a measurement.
{"formula": "FrLi3Cl4", "space_group": "Cmcm", "property": "refractive index and optical absorption", "method": {"name": "r²SCAN by independent particles, moved to HSE06's gap, without excitons, local fields, phonons or spin–orbit coupling", "program": "dft", "known_error": "In our tests on 54 crystals with direct gaps over 1.2 eV, it missed the refractive index measured below the gap by 3% on average, while Abbe numbers were about a quarter too high, and absorption near the edge was often only half the measured."}, "notes": ["The onsets rest on HSE06's gap, which is too narrow in such halides, and leave out excitons, which lower a real edge and so take back part of that error. In our tests on five, that gap lay from 1.5 eV under the measured edge of absorption to 0.3 above it.", "The remaining notes are on the crystal's structure and ground state.", "Nearly all the compounds of Fr from which the hull is built are copies of like elements' compounds, so a missing competing phase is likelier than usual.", "The gap of a halide in r²SCAN is typically 25 to 35% too narrow, by our tests."], "caution": "Some of these results are doubtful; see the notes after them.", "values": {"refractive_index_at_long_wavelengths": 1.67, "electronic_permittivity": 2.8, "refractive_index_at_589_nm": 1.69, "refractive_index_at_589_nm_by_polarisation": {"along a": 1.7, "along b": 1.69, "along c": 1.7}, "birefringence_at_long_wavelengths": 0.013, "birefringence_at_589_nm": 0.014, "abbe_number": 50, "onset_of_direct_absorption_at_1_per_μm_eV": 6.66, "onset_above_band_gap_eV": 0.12, "onset_of_direct_absorption_at_10_per_μm_eV": 7.52, "direct_absorption_at_589_nm_per_μm": 0, "efficiency_of_an_ideal_solar_cell_0.5_μm_thick_by_direct_absorption_percent": 0.0}, "structure": {"cell": {"a": 4.686, "b": 30.836, "c": 5.169}, "sites": [["Fr", "4c", 0, 0.1526, 0.25], ["Li", "4c", 0, 0.0319, 0.25], ["Li", "4c", 0, 0.2739, 0.25], ["Li", "4c", 0, 0.4297, 0.25], ["Cl", "4c", 0, 0.3507, 0.25], ["Cl", "4c", 0, 0.5588, 0.25], ["Cl", "4c", 0, 0.7469, 0.25], ["Cl", "4c", 0, 0.955, 0.25]], "relaxed_in": "r²SCAN", "starting_structure": "a guess, made by putting other elements into another crystal's structure, with its cell estimated from like compounds, by learned potentials and a fit to DFT's volumes"}, "ground_state": {"method": "r²SCAN", "program": "dft", "energy_above_hull_meV_per_atom": 25, "magnetic_order": "none"}, "notes_on_the_results": {"notes": ["Every transition is moved up by 0.55 eV, which makes the least direct gap 6.55 eV, as in HSE06. That is also its band gap, to within 0.02 eV.", "The transition across r²SCAN's least direct gap, at Γ, is allowed: its Kane energy 2|p|²/m is 2.64 eV, as a mean over polarisations (0.00 along a, 0.00 along b and 7.9 along c).", "Some polarisation reaches 1 per μm at 6.57 eV, and at 6.91 eV all of them do, a spread of 0.34 eV. By axis, it is first reached at 6.81 eV along a, 6.91 eV along b and 6.57 eV along c.", "Up to 14 eV, the mean ε₂, smoothed by 0.1 eV, has peaks of 4.2 at 9.1 eV, 4.4 at 10.7 eV and 4.2 at 12.9 eV.", "Spin–orbit coupling, which is left out, narrows the least direct gap by 0.06 eV, and may move the onsets by as much."]}, "run_times": {"this_property": ["HSE06 single point with band energies (16 atoms, 20 k-points, bands at 4 k-points): 31 s on 16 vCPUs (Intel Xeon).", "r²SCAN single point with independent-particle optics, 2 runs (16 atoms, 60 k-points): 35 s (1 k-point for the optics, 45 empty bands) and 11 min (75 empty bands, k·p interpolation between the k-points) on 4 vCPUs (Intel Xeon).", "Together these used 53 vCPU-minutes."]}}